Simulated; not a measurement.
{"formula": "Sc5Au", "space_group": "C2/m", "property": "electric field gradients and quadrupole couplings", "method": {"name": "r²SCAN", "program": "dft", "known_error": "These runs use the DFT code's usual PAW data, as the ground state did."}, "notes": ["The gradients are for atoms at rest. Vzz is the tensor's principal value of largest size. A coupling is the size of eQVzz/h, for the isotope's tabulated quadrupole moment Q (Stone, IAEA, INDC(NDS)-0833, 2021). A site's number counts its element's sites in the structure's order.", "Spin–orbit coupling is left out, which can move the gradients at and beside Au. In our tests it moved some heavy elements' by next to nothing, and Bi's in Bi₂Se₃ by over half.", "The gradients are those of the magnetic state, whose order, uneven filling of the orbitals or slight distortion can give a site a gradient or an asymmetry that the structure's symmetry forbids. Where it makes a site's atoms differ, the largest is given. An NQR line leaves out the hyperfine field of that order, which would split it.", "The remaining notes are on the crystal's structure and ground state.", "r²SCAN can give a metal moments that are too large, or that the real one lacks, and can choose the wrong order."], "caution": "Some of these results are doubtful; see the notes after them.", "values": {"sites": {"Sc1": {"Vzz_1e21_V_per_m2": 1.9, "asymmetry": 0.07, "isotope": "45Sc", "quadrupole_coupling_size_MHz": 10.1, "highest_NQR_line_MHz": 2.17}, "Sc2": {"Vzz_1e21_V_per_m2": -0.94, "asymmetry": 0.72, "isotope": "45Sc", "quadrupole_coupling_size_MHz": 5.01, "highest_NQR_line_MHz": 1.01}, "Sc3": {"Vzz_1e21_V_per_m2": 3.85, "asymmetry": 0.33, "isotope": "45Sc", "quadrupole_coupling_size_MHz": 20.5, "highest_NQR_line_MHz": 4.34}, "Au": {"Vzz_1e21_V_per_m2": -13.8, "asymmetry": 0.69, "Vzz_axis": "at 79° to its shortest bond (to Sc)", "isotope": "197Au", "quadrupole_coupling_size_MHz": 183, "highest_NQR_line_MHz": 98.4}}}, "structure": {"cell": {"a": 11.217, "b": 3.428, "c": 7.831, "beta": 112.68}, "sites": [["Sc", "2a", 0, 0, 0], ["Sc", "4i", 0.3268, 0, 0.1958], ["Sc", "4i", 0.357, 0, 0.6371], ["Au", "2c", 0, 0, 0.5]], "relaxed_in": "r²SCAN", "starting_structure": "a calculated one from the Alexandria database"}, "ground_state": {"method": "r²SCAN", "program": "dft", "energy_above_hull_meV_per_atom": 105, "magnetic_order": "ferromagnetic"}, "notes_on_the_results": {"notes": ["By Löwdin's projections in the DFT code, Au's d orbitals hold 9.57 electrons, and dxy + dx²−y² − (dxz + dyz)/2 − dz² is +0.01, with z along the axis of Vzz. These counts move charge from anions to cations, so they compare only between sites with like neighbours, and to about 0.03 electron. A positive imbalance makes Vzz more positive, but uneven p orbitals, which aren't counted, often outweigh it.", "The gradient at Au is less sure than the known error says. Those of linear gold(I) were 11 to 38% too small, and those of square-planar gold(III) up to 1.9 mm/s off, most of all where the measured one is near zero.", "At Sc1, Sc2 and Sc3, a coarser mesh of k-points may change the gradient by up to a quarter, or by 0.04 × 10²¹ V/m² where it is small."]}, "run_times": {"this_property": ["r²SCAN single point with electric field gradients (6 atoms, 2,880 k-points, spin-polarised): 4.1 min on 16 vCPUs (Intel Xeon).", "r²SCAN single point with electric field gradients on a coarser k-mesh as a check (6 atoms, 1,440 k-points, spin-polarised): 4.7 min on 16 vCPUs (Intel Xeon).", "r²SCAN single point (6 atoms, 900 k-points, spin-polarised): 66 s on 16 vCPUs (Intel Xeon).", "Together these used 2.6 vCPU-hours."]}}